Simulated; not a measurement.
{"formula": "Zr6TiNb", "space_group": "I4/mmm", "property": "electric field gradients and quadrupole couplings", "method": {"name": "r²SCAN", "program": "dft", "known_error": "In our tests on 74 crystals, none a known magnet or with a U, 83 quadrupole couplings lay typically 10% from the measured ones, but small ones can be far off, and in four salts with nearly degenerate d orbitals Fe's Mössbauer splittings were mostly 1.6 to 3 times too large."}, "notes": ["The gradients are for atoms at rest. Vzz is the tensor's principal value of largest size. A coupling is the size of eQVzz/h, for the isotope's tabulated quadrupole moment Q (Stone, IAEA, INDC(NDS)-0833, 2021). A site's number counts its element's sites in the structure's order.", "The gradients are those of the magnetic state, whose order, uneven filling of the orbitals or slight distortion can give a site a gradient or an asymmetry that the structure's symmetry forbids. Where it makes a site's atoms differ, the largest is given. An NQR line leaves out the hyperfine field of that order, which would split it.", "The remaining notes are on the crystal's structure and ground state.", "r²SCAN can give a metal moments that are too large, or that the real one lacks, and can choose the wrong order."], "caution": "Some of these results are doubtful; see the notes after them.", "values": {"sites": {"Zr1": {"Vzz_1e21_V_per_m2": -1.95, "asymmetry": 0.0, "isotope": "91Zr", "quadrupole_coupling_size_MHz": 8.29, "highest_NQR_line_MHz": 2.49}, "Zr2": {"Vzz_1e21_V_per_m2": -1.2, "asymmetry": 0.58, "isotope": "91Zr", "quadrupole_coupling_size_MHz": 5.09, "highest_NQR_line_MHz": 1.44}, "Ti": {"Vzz_1e21_V_per_m2": 1.45, "asymmetry": 0.0, "isotope": "49Ti", "quadrupole_coupling_size_MHz": 8.66, "highest_NQR_line_MHz": 1.86}, "Nb": {"Vzz_1e21_V_per_m2": 4.19, "asymmetry": 0.0, "Vzz_axis": "along c", "isotope": "93Nb", "quadrupole_coupling_size_MHz": 32.4, "highest_NQR_line_MHz": 5.41}}}, "structure": {"cell": {"a": 4.819, "c": 15.116}, "sites": [["Zr", "4e", 0, 0, 0.251], ["Zr", "8g", 0, 0.5, 0.114], ["Ti", "2a", 0, 0, 0], ["Nb", "2b", 0, 0, 0.5]], "relaxed_in": "r²SCAN", "starting_structure": "a calculated one from the Alexandria database"}, "ground_state": {"method": "r²SCAN", "program": "dft", "energy_above_hull_meV_per_atom": 91, "magnetic_order": "antiferromagnetic"}, "notes_on_the_results": {"notes": ["By Löwdin's projections, Nb's d orbitals hold 4.51 electrons, and dxy + dx²−y² − (dxz + dyz)/2 − dz² is +0.07, with z along the axis of Vzz. These counts move charge from anions to cations, so they compare only between sites with like neighbours, and to about 0.03 electron. A positive imbalance makes Vzz more positive, but uneven p orbitals, which aren't counted, often outweigh it.", "At Zr1, Zr2 and Ti, a coarser mesh of k-points may change the gradient by up to a quarter, or by 0.04 × 10²¹ V/m² where it is small."]}, "run_times": {"this_property": ["r²SCAN single point with electric field gradients, 2 runs (16 atoms, spin-polarised): 34 s (256 k-points) and 49 s (588 k-points) on 16 vCPUs (AMD EPYC).", "r²SCAN single point (16 atoms, 256 k-points, spin-polarised): 38 s on 16 vCPUs (AMD EPYC).", "Together these used 32 vCPU-minutes."]}}